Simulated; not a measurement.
{"what": "The least recoil energy that knocks HfF off a surface, as in sputtering and in the ion step of plasma atomic layer etching", "surface": "bare amorphous HfO₂, then modified (O replaced by 2 F: 9 in the cell, or 7.5 per nm²)", "kick": "It's given to the group HfF, led by its Hf, along the outward normal. All its atoms get the same velocity, whereas a real collision usually hits one. Of a recoil of the Hf alone, only 90% would be the motion of the group as a whole, so its threshold could be quite different.", "series": "Other records change the material, its ending, the modifier, its coverage, the kicked atoms or the angle.", "method": "Born–Oppenheimer molecular dynamics in plane-wave PAW DFT, with r²SCAN in VASP, a cutoff of 400 eV and no dipole correction. So these trajectories have PREC = Accurate, a tolerance of 2e-6 eV for the electrons, and steps at most two thirds as long. The cell has Γ alone, Gaussian smearing of 0.08 eV, whose free energy it follows, and the PAW files F, H, Hf_pv and O.", "search": "The kicked atoms are given one common velocity, and the rest start still, at 0 K. Velocity Verlet moves them on VASP's forces, with no thermostat and a time step that keeps each move under about 0.1 Å. As bonds stretch, the electrons are solved again from spin-polarised starts, and a lower state is taken. A trial near the threshold then goes back to about where that state became the lower. The energy that it still gains is added to the outward motion of the kicked atoms and their ligands. A trial ends once the leading atom has turned back, or has come clear, with whatever it carries, by 2.5 Å more than the covalent radii's sum and at least 4 Å, or by 0.8 Å less once it's over the whole slab and pulled by under 0.2 eV/Å. One that does neither in 1.6 ps or 1,050 steps, or that nears the slab's next image, counts as not leaving. One that is clear counts as leaving if it has energy to spare. That is its kinetic energy along the normal, less the binding that remains and the numerical drift of the total energy, of which a hot molecule, or one with atoms that weren't kicked, is charged only its rise's share. The binding comes from the slab and the fragment calculated apart, each neutral and as it stands. Kicks are tried until one that takes it off and one that doesn't lie within 6%. That assumes that a stronger kick never does less, which can fail where the atom runs into others or can take them with it. Where that seemed likely, a weaker kick was tried too.", "limits": "This is one site and one direction, and counts only the first flight. What leaves is taken to be neutral, and the electrons stay in their lowest state that was found. Their total spin is free to change, which a real flight may be too quick for, and would then cost more. There are no vibrations, which would spread the threshold, and no spin–orbit coupling, which would lower it for a heavy open-shell atom. It isn't the ion energy at which sputtering begins, since an ion passes on only part of its energy, and that has to be turned outwards.", "check_against_measurements": "Three thresholds in r²SCAN were checked against electron-beam damage. A threshold's largest part is the energy to free an atom, which was checked by 24 elements' cohesive energies, without zero-point or spin–orbit terms. In r²SCAN those are a mean of 0.36 eV (6%) off, and the differences between elements 0.51 eV (25%), of which 94% have the right sign. The three thresholds meet the marks that were set beforehand, and those differences miss theirs, of 20%. Neither check has a surface of this sort, so it's unchecked.", "slab": "Hf₂₈F₁₈H₆O₅₀, over 119 Å². The slab was cut from a glass that the learned potential PET-MAD-S 1.6 quenched from the melt, and that r²SCAN+rVV10 relaxed to zero stress. Its lower part is held, and carries three split water molecules. That potential placed the water, and annealed the slab, and r²SCAN+rVV10 then chose among several forms. Of the surface before its modification: This is one patch of 1.2 nm² of one glass, whose sites differ from each other and from other patches'. The modified layer is the lowest, in r²SCAN+rVV10 in our DFT code, of those that learned potentials proposed after 16,207 trial structures. A plasma leaves a layer that is less ordered, and often thicker. Its lattice is r²SCAN+rVV10's, from our DFT code. Its free atoms were relaxed in r²SCAN in VASP, to a largest force of 0.04 eV/Å.", "threshold_in_r²SCAN": {"eV": 8.58, "between_eV": [8.348, 8.807], "found": "as the middle of those two kicks, to within 2.7%", "the_Hf_leaves_just_above_it_as": "HfF₄"}, "doubts": ["Some of these results are doubtful; see the notes after them."], "the_kicked_atoms": {"about": "In r²SCAN, before the kick. Bonds are judged by distance, up to 1.25 times the covalent radii's sum, but none is counted between a compound's cations, and only one for an H on a non-metal. Bader's charges scatter by about 0.1 e between like atoms.", "kicked_mass_Da": 197.5, "depth_of_the_Hf_under_the_highest_atom_Å": 1.82, "bonds_to_the_rest_Å": {"Hf–F": [2.04, 2.05, 2.08, 2.09, 2.15, 2.2]}, "bonds_within_the_group_Å": {"Hf–F": [1.86]}, "Bader_charges_e": {"the_kicked_Hf": 2.8, "the_whole_group": 2.17, "mean_of_the_atoms_that_hold_it": {"F": -0.74}}, "the_slab's_gap_on_these_k_points_eV": 4.57}, "frozen_removal_energy": {"about": "The energy to take the kicked atoms far away with every atom frozen, theirs and the slab's, as single points on the r²SCAN structure. The slab and the free atoms are each neutral, and each the lowest that a few starting spins led to. The other methods start from r²SCAN's electronic states, and only rVV10 has long-range dispersion. Nothing relaxes, so it's more than a desorption energy.", "eV": {"r²SCAN": 22.72, "r²SCAN+rVV10": 23.01, "PBEsol": 21.75, "RPBE": 19.75, "HSE06": 23.46}, "the_methods": "agree that it costs energy", "spread_eV": 3.71, "spread_%_of_r²SCAN's": 16.3, "moments_in_r²SCAN_μB": {"free HfF": 1, "the slab that is left": 2.98}}, "trials_in_r²SCAN": [{"kick_eV": 8.348, "outcome": "the Hf turned back", "after_fs": 418, "steps_calculated": 219, "highest_rise_of_the_group's_centre_Å": 2.75, "drift_of_the_total_energy_%_of_the_kick": 0.1}, {"kick_eV": 8.807, "outcome": "HfF₄ leaves", "after_fs": 451, "steps_calculated": 237, "highest_rise_of_the_group's_centre_Å": 4.2, "kinetic_energy_along_the_normal_eV": 0.34, "binding_that_remains_eV": 0.06, "spare_eV": 0.28, "drift_of_the_total_energy_%_of_the_kick": 0.1}, {"kick_eV": 10.44, "outcome": "HfF₄ leaves", "after_fs": 283, "steps_calculated": 158, "highest_rise_of_the_group's_centre_Å": 4.41, "kinetic_energy_along_the_normal_eV": 2.03, "binding_that_remains_eV": 0.01, "spare_eV": 2.02, "drift_of_the_total_energy_%_of_the_kick": 0.1}], "the_slowest_flight_that_left": {"about": "In r²SCAN, after the kick of 8.807 eV. The rise, the kinetic energy and the pull are along the normal, for the centre of mass of the kicked atoms with any ligands that hung on them, less any that have broken away. Their moment is that within the PAW spheres, which hold only part of it.", "columns": ["fs", "rise_Å", "kinetic_energy_eV", "the_cell's_potential_energy_eV", "pull_back_eV_per_Å", "moment_μB"], "rows": [[18.99, 0.54, 7.33, 1.24, 4.84, 0.0], [38.99, 1.02, 4.54, 2.97, 6.37, 0.0], [67.73, 1.5, 1.8, 4.29, 3.89, 0.0], [115.16, 2.01, 0.89, 5.5, 0.16, 0.0], [173.49, 2.51, 0.74, 5.73, -0.81, 0.0], [239.49, 3.0, 0.45, 5.96, 1.44, 0.0], [335.49, 3.5, 0.33, 5.68, -0.87, 0.0], [419.49, 4.01, 0.35, 6.25, 0.94, 0.0]], "hardest_pull_eV_per_Å": 6.38, "at_a_rise_of_Å": 1.06, "as_HfF₄_comes_clear": {"angle_from_the_normal_deg": 29, "kinetic_energy_of_its_sideways_motion_eV": 0.1, "kinetic_energy_of_its_rotation_and_vibration_eV": 0.6, "kinetic_energy_of_the_slab_eV": 1.12, "largest_move_of_an_atom_of_the_slab_Å": 3.5}}, "structure": {"about": "In Å, with atoms counted from 0.", "cell": [[11.045, 0.0, 0.0], [-0.301, 10.819, 0.0], [0.0, 0.0, 26.6]], "symbols": ["O", "O", "O", "Hf", "Hf", "O", "O", "O", "Hf", "O", "Hf", "Hf", "O", "O", "O", "O", "O", "Hf", "O", "Hf", "Hf", "O", "O", "O", "O", "O", "O", "Hf", "O", "O", "Hf", "O", "Hf", "Hf", "O", "Hf", "O", "O", "O", "Hf", "O", "H", "H", "O", "H", "H", "O", "H", "H", "O", "Hf", "O", "O", "O", "O", "O", "Hf", "Hf", "O", "Hf", "O", "Hf", "O", "O", "O", "Hf", "O", "Hf", "O", "Hf", "O", "Hf", "Hf", "Hf", "Hf", "Hf", "O", "Hf", "O", "O", "O", "F", "O", "O", "O", "F", "F", "F", "F", "F", "F", "F", "F", "F", "F", "F", "F", "F", "F", "F", "F", "F"], "positions": [[4.261, 1.958, 4.916], [9.528, 8.735, 4.066], [10.165, 4.413, 4.75], [1.026, 4.792, 4.981], [-0.088, 9.996, 4.558], [4.146, 7.474, 2.655], [6.901, 8.256, 4.61], [1.971, 3.436, 3.627], [3.057, 7.979, 4.209], [5.046, 4.194, 6.951], [2.333, 1.742, 4.914], [5.618, 2.347, 6.356], [9.872, 0.572, 5.287], [7.57, 2.533, 5.751], [1.544, 9.102, 3.87], [0.983, 5.385, 6.872], [2.018, 6.307, 4.3], [8.725, 8.243, 5.782], [9.403, 6.454, 6.39], [8.717, 4.309, 6.109], [5.617, 9.168, 6.042], [10.53, 9.066, 6.431], [4.279, 2.08, 8.061], [5.564, 0.263, 6.567], [1.72, 0.124, 5.932], [3.958, 7.954, 6.117], [6.887, 7.56, 6.973], [8.797, 1.012, 6.78], [7.66, 9.826, 6.836], [9.74, 2.813, 7.216], [-0.152, 6.857, 7.828], [7.726, 4.499, 7.956], [0.732, 10.249, 7.7], [0.517, 3.438, 7.92], [1.548, 3.061, 6.13], [6.206, 5.764, 7.69], [1.466, 8.172, 7.661], [6.846, 1.814, 8.203], [5.192, 9.052, 8.168], [3.387, 7.977, 8.179], [6.962, 5.309, 5.578], [6.879, 6.044, 4.958], [6.892, 8.544, 3.691], [1.034, 0.885, 3.479], [0.503, 1.544, 3.021], [2.618, 3.776, 3.006], [4.565, 9.685, 4.312], [4.377, 10.627, 4.22], [3.936, 6.808, 2.0], [4.223, 6.124, 8.346], [4.043, 3.953, 8.788], [9.433, 8.114, 8.765], [10.022, 0.205, 8.215], [10.315, 5.002, 8.605], [5.725, 4.155, 9.707], [2.828, 10.123, 8.542], [5.219, 0.307, 8.677], [7.345, 8.674, 8.797], [1.037, 1.534, 8.402], [7.468, 3.201, 9.57], [0.474, 6.821, 9.864], [4.644, 5.226, 12.806], [6.84, 6.819, 9.449], [0.486, 9.919, 9.703], [4.268, 0.422, 10.494], [10.691, 1.066, 9.943], [8.394, 4.656, 10.722], [10.341, 5.099, 10.577], [9.978, -0.337, 11.27], [2.339, 9.982, 10.633], [3.035, 8.098, 10.231], [10.154, 8.562, 10.692], [7.522, 6.587, 11.444], [7.68, 10.879, 11.318], [4.82, 1.08, 12.411], [1.627, 3.14, 11.911], [0.966, 8.557, 11.801], [1.9, 6.886, 11.405], [9.572, 6.774, 11.498], [11.987, 5.083, 11.801], [0.154, 3.129, 10.277], [2.064, 4.415, 8.896], [6.669, 10.444, 9.559], [8.79, 1.712, 10.232], [7.983, 8.702, 10.851], [3.476, 5.386, 10.95], [7.8, 11.8, 12.988], [1.448, 1.021, 11.144], [4.916, 5.492, 14.625], [3.172, 2.94, 10.502], [7.55, 7.4, 13.174], [5.198, 0.858, 14.236], [0.229, 2.552, 13.029], [3.159, 10.221, 12.522], [6.156, -0.496, 12.175], [3.139, 6.752, 13.015], [5.399, 6.833, 11.78], [6.654, 4.997, 12.547], [2.953, 1.814, 12.846], [6.421, 1.802, 11.09], [5.003, 3.187, 12.568], [2.85, 4.225, 13.192]], "held_atoms": [0, 1, 2, 3, 4, 5, 6, 7, 8, 9, 10, 11, 12, 13, 14, 15, 16, 17, 18, 19, 20, 21, 22, 23, 24, 25, 26, 27, 28, 29, 30, 31, 32, 33, 34, 35, 36, 37, 38, 39, 40, 41, 42, 43, 44, 45, 46, 47, 48], "kicked_atoms": [61, 88], "direction_of_the_kick": [0, 0, 1], "moves_of_over_0.2_Å_by_the_end_of_the_trial_at_8.807_eV": {"O 60": [-0.14, 0.09, 0.18], "Hf 61": [-0.72, -0.49, 4.28], "Hf 67": [0.09, 0.1, 0.2], "Hf 72": [-0.14, -0.15, -0.03], "Hf 74": [-0.08, -0.45, 0.3], "Hf 77": [0.09, 0.19, 0.5], "O 78": [-0.13, 0.04, 0.29], "O 79": [0.25, 0.08, 0.14], "F 81": [0.0, -0.25, 0.16], "F 85": [-0.96, 1.95, 2.75], "F 87": [0.21, 0.06, -0.09], "F 88": [-1.84, 0.67, 3.37], "F 89": [0.35, 0.78, 0.29], "F 90": [-1.75, -0.08, -1.07], "F 91": [-0.26, -1.47, -0.17], "F 92": [0.35, 0.28, 0.19], "F 93": [-0.44, 0.11, 0.05], "F 94": [0.16, 0.09, -0.11], "F 95": [2.64, -1.81, 4.26], "F 96": [1.15, -1.83, 0.52], "F 97": [-3.35, -1.95, 5.2], "F 98": [0.09, 0.24, -0.04], "F 99": [0.11, 0.04, -0.28], "F 100": [0.54, -0.95, 0.83], "F 101": [1.19, 0.72, 2.02]}}, "notes_on_the_results": {"doubts": ["The single points in the denser mesh gave no result."]}, "run_times": ["r²SCAN relaxation in VASP (102 atoms): 689 s on 32 vCPUs (AMD EPYC).", "single point in VASP (r²SCAN), 5 runs (97 to 102 atoms): 109 to 1,992 s each on 32 vCPUs (AMD EPYC, Intel Xeon).", "single points of a free atom or molecule in VASP, in several spin states (r²SCAN), 3 runs (2 to 5 atoms): 82 to 738 s each on 16 vCPUs (AMD EPYC).", "a leg of a r²SCAN trajectory in VASP, 28 runs (102 atoms): 1,911 to 5,292 s each on 32 vCPUs (AMD EPYC, Intel Xeon).", "single points in VASP (r²SCAN, r²SCAN+rVV10, PBEsol, RPBE), 2 runs (100 to 102 atoms): 474 to 1,367 s each on 32 vCPUs (AMD EPYC).", "single points of a free atom or molecule in VASP, in several spin states (r²SCAN, r²SCAN+rVV10, PBEsol, RPBE) (2 atoms): 199 s on 16 vCPUs (Intel Xeon).", "single points in VASP, with no result: 5,269 s on 32 vCPUs (AMD EPYC).", "r²SCAN single point in VASP, with Bader's charges by critic2 (102 atoms): 280 s on 32 vCPUs (Intel Xeon).", "single points in VASP (r²SCAN, HSE06), 2 runs (100 to 102 atoms): 909 to 4,132 s each on 32 vCPUs (AMD EPYC, Intel Xeon).", "single points of a free atom or molecule in VASP, in several spin states (r²SCAN, HSE06) (2 atoms): 185 s on 16 vCPUs (AMD EPYC)."]}